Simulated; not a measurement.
{"formula": "MgPd2Ga2", "space_group": "P4/mbm", "property": "plasma frequency and Fermi velocity", "method": {"name": "r²SCAN", "program": "The DFT code and BoltzTraP2 26.3.1", "known_error": "In our tests on 28 metals, its plasma frequencies missed the measured ones by 13% in the median and were mostly too high, most of all in the magnets Fe and FeSn, at 1.7 and 2.6 times the measured."}, "notes": ["BoltzTraP2 interpolated the bands from 330 irreducible k-points. The sums over the Fermi surface are at 300 K, without spin–orbit coupling. The plasma frequency is Drude's, unscreened. All electrons are taken to have one mean free path λ, which isn't calculated. Correlations that make electrons heavier are left out."], "caution": "The crystal's structure or ground state is in some doubt; see the notes after the results.", "structure": {"cell": {"a": 7.128, "c": 3.115}, "sites": [["Mg", "2a", 0, 0, 0], ["Pd", "4g", 0.1477, 0.6477, 0], ["Ga", "4h", 0.3503, 0.8503, 0.5]], "relaxed_in": "r²SCAN", "starting_structure": "a calculated one from the Alexandria database"}, "values": {"plasma_frequency_eV": 5.06, "rms_fermi_velocity_1e5_m_per_s": 9.26, "resistivity_times_mean_free_path_1e-16_ohm_m2": 18.5, "lowest_plasma_frequency_eV": 4.78, "highest_plasma_frequency_eV": 5.57, "resistivity_times_mean_free_path_along_best_axis_1e-16_ohm_m2": 14.7, "resistivity_times_mean_free_path_along_worst_axis_1e-16_ohm_m2": 21.4}, "ground_state": {"method": "r²SCAN", "program": "dft", "energy_above_hull_meV_per_atom": 55, "magnetic_order": "none"}, "notes_on_the_results": {"notes": ["The plasma frequency is 4.78 eV in the ab plane and 5.57 along c, with a root mean square of 5.06. On their own k-mesh, these sums have 0.18 states per eV and atom at the Fermi level.", "The resistivity times λ is 21.4 × 10⁻¹⁶ Ω m² in the ab plane and 14.7 along c, with a harmonic mean of 18.5.", "The remaining notes are on the crystal's structure and ground state.", "Another structure of this formula, one from Alexandria in space group C2/c, lies 26 meV per atom below the crystal."]}, "run_times": {"this_property": ["r²SCAN single point with band energies (10 atoms, 288 k-points, bands at 60 k-points): 15 s on 4 vCPUs (AMD EPYC).", "r²SCAN single point with band energies, 4 runs (10 atoms, 288 k-points): from 6 s (bands at 140 k-points) to 12 s (bands at 320 k-points) on 16 vCPUs (AMD EPYC), summing to 41 s.", "BoltzTraP2, band interpolation and Boltzmann transport, 3 runs (10 atoms, 6 bands): from 10 s (330 irreducible k-points) to 14 s (60 irreducible k-points) on 4 vCPUs (AMD EPYC), summing to 36 s.", "Together these used 14 vCPU-minutes."]}}